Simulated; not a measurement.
{"material": "P6₃/mmc C(0001) on P6₃/mmc Sm(0001)", "family": "joints between two conductors", "design": {"substrate": "Sm", "film": "C P6_3/mmc", "fit": 1}, "method": "One abrupt interface between two stoichiometric slabs in vacuum, at 0 K, with the film strained to the substrate. Indices are on the axes of each space group's standard setting. Each crystal was relaxed beforehand in r²SCAN+rVV10 in VASP. The learned potential PET-MAD ranked its faces and endings, and with D3 chose the arrangement, and but for magnetic metals and some other magnets set the film's thinning and inner displacements and each slab's far face, which DFT holds as they are. r²SCAN+rVV10 in our DFT code (PAW, 480 eV, dipole correction) relaxed up to 6 Å on each side of the interface, and the same atoms of each slab alone, for up to three pairs of endings. The values are those of the pair with the highest work of separation less the cost of its two cuts, which is the potential's less what the bare slabs gain in DFT.", "check_against_measurements": {"summary": "The works were compared with published values for 30 pairs. The 6 pairs of solid elements, whose values rest on estimated surface energies, were 0.27 J/m² off (root mean square), but the 24 of a metal on a carbide, nitride or boride, mostly measured as liquid drops and then raised by 28% (the median by which the solid metals' calculated surface energies exceed their liquids' measured surface tensions), were 1.3 J/m² too high on average, and their differences hardly beat predicting none (1.15 against 1.26 J/m²). The work functions of 41 faces, nearly all of elements, were 0.31 eV off, and 0.11 eV too low on average. Works between other compounds, and the distance, are unchecked. About a fifth of the library was added after this comparison: most of its magnets, ordered alloys and semimetals, every crystal of over 24 atoms, and those with Pr, Nd or a noble gas.", "properties": {"work of separation": {"bar": "missed, with an error in a change of 1.18 J/m², against a bar of 0.45 and 1.44 for predicting no change", "least_change_taken_as_resolved": "1.45 J/m²"}, "contact potential": {"bar": "missed, with an error in a change of 0.41 eV, against a bar of 0.30 and 0.82 for predicting no change", "least_change_taken_as_resolved": "0.45 eV"}}}, "known_limit": "Where our DFT code holds a lanthanide's 4f shell in the core, it uses pslibrary's PAW files with an added f projector. That projector was set by agreement with VASP, so a repeat in VASP isn't wholly independent.", "warnings": ["The 4f electrons of Sm are held in the core, as for a trivalent atom, by pslibrary's PAW files with an added f projector that was set by agreement with VASP.", "Nothing tests how far the two crystals would react in time, or whether this interface could be grown. Other faces, endings or oxygen contents can give very different values."], "caution": "Some of these results are doubtful; see the notes after them.", "substrate": {"formula": "Sm", "space_group": "P6_3/mmc", "lattice_lengths_A": [3.631, 3.631, 11.685], "face": "(0001)", "cells_in_the_ending": 1, "outer_planes_before_relaxing": "Sm, Sm at 2.9 Å", "bare_work_function_eV": 3.36}, "film": {"formula": "C", "space_group": "P6_3/mmc", "lattice_lengths_A": [2.456, 2.456, 6.64], "face": "(0001)", "cells_in_the_ending": 1, "outer_planes_before_relaxing": "C₂, C₂ at 3.3 Å", "note": "The lattice lengths are the unstrained crystal's, and the bare levels the strained film's.", "bare_work_function_eV": 4.16}, "fit": "9 cells of C(0001) on 4 of Sm(0001), with [2-1-10] along [11-20], in 45.7 Å² and 88 atoms; the film is strained by −1.4% and −1.4% in the plane and +0.2% along its normal", "values": {"work_of_separation_J_per_m2": 1.41, "shortest_distance_across_A": 2.57, "contact_potential_eV": 0.8}, "standard_errors": {"contact_potential_eV": 0.15}, "definitions": {"work_of_separation_J_per_m2": "The energy to part the interface into two relaxed slabs, with the film still strained.", "shortest_distance_across_A": "The shortest distance between an atom of the substrate and one of the film.", "contact_potential_eV": "The film's work function less the substrate's, on the bare faces that join.", "standard_errors": "Rough allowances for tied endings, a field in a slab, charge in r²SCAN's bands or a semimetal's gap on the k-mesh. They aren't statistical, and leave out the method's own error."}, "search": ["the learned potential PET-MAD, with D3's dispersion, relaxed 32 placings, and has a work of separation of 0.87 J/m² for this one", "Sm ends, before relaxing and in one cell of its face, in Sm, Sm at 2.9 Å", "C ends, before relaxing and in one cell of its face, in C₂, C₂ at 3.3 Å", "the potential has no spin, and was given Y in place of Sm"], "other_endings": [], "bonding": "shortest distance across 2.57 Å (C–Sm, the film's atom first); contacts within 1.17 times their covalent radii and 0.7 Å of both atoms' shortest: C–Sm 50.4 per nm² at 2.57–3.20 Å", "structure": {"cell_A": [[7.263, 0.0, 0.0], [-3.631, 6.29, 0.0], [0.0, 0.0, 34.56]], "symbols": "Sm Sm Sm Sm Sm Sm Sm Sm Sm Sm Sm Sm Sm Sm Sm Sm C C C C C C C C C C C C C C C C C C C C C C C C C C C C C C C C C C C C C C C C C C C C C C C C C C C C C C C C C C C C C C C C C C C C C C C C", "substrate_atoms": 16, "positions_from_the_learned_potential_A": [[0.0, 2.09, 6.63], [0.01, 0.0, 9.41], [1.82, 1.05, 12.33], [-3.57, 6.26, 15.15], [-1.81, 5.23, 6.63], [-1.81, 3.15, 9.41], [-0.01, 4.21, 12.33], [-1.82, 3.23, 15.15], [3.63, 2.09, 6.63], [3.64, 0.0, 9.41], [5.45, 1.06, 12.39], [-0.06, 6.26, 15.15], [1.82, 5.23, 6.63], [1.82, 3.15, 9.41], [3.64, 4.21, 12.33], [1.81, 3.16, 15.0], [1.86, 0.44, 27.93], [-0.57, 6.03, 27.93], [1.87, 0.45, 24.41], [-1.76, 5.34, 24.41], [1.84, 0.42, 20.94], [-0.58, 6.02, 20.94], [1.81, 0.38, 17.47], [-1.82, 5.27, 17.41], [4.28, 0.44, 27.93], [1.86, 6.03, 27.93], [4.29, 0.45, 24.41], [0.66, 5.34, 24.41], [4.26, 0.42, 20.95], [1.84, 6.02, 20.95], [4.23, 0.37, 17.68], [0.6, 5.27, 17.58], [6.7, 0.44, 27.93], [-2.99, 6.03, 27.93], [6.71, 0.45, 24.41], [3.08, 5.34, 24.41], [6.68, 0.42, 20.95], [-3.0, 6.02, 20.94], [6.66, 0.37, 17.68], [3.02, 5.27, 17.58], [-0.57, 4.64, 27.93], [0.64, 3.94, 27.93], [-0.55, 4.64, 24.41], [-0.55, 3.24, 24.41], [-0.58, 4.62, 20.94], [0.63, 3.92, 20.94], [-0.6, 4.57, 17.47], [-0.61, 3.17, 17.58], [1.86, 4.64, 27.93], [3.07, 3.94, 27.93], [1.87, 4.64, 24.41], [1.87, 3.24, 24.41], [1.84, 4.62, 20.94], [3.05, 3.92, 20.94], [1.81, 4.57, 17.56], [1.81, 3.17, 17.6], [4.28, 4.64, 27.93], [-1.78, 3.94, 27.93], [4.29, 4.64, 24.41], [4.29, 3.24, 24.41], [4.26, 4.62, 20.94], [-1.79, 3.92, 20.94], [4.23, 4.57, 17.47], [4.24, 3.17, 17.58], [0.64, 2.54, 27.93], [1.86, 1.84, 27.93], [0.66, 2.54, 24.41], [0.66, 1.15, 24.41], [0.63, 2.52, 20.94], [1.84, 1.82, 20.94], [0.6, 2.47, 17.56], [0.6, 1.07, 17.58], [3.07, 2.54, 27.93], [4.28, 1.84, 27.93], [3.08, 2.54, 24.41], [3.08, 1.15, 24.41], [3.05, 2.52, 20.94], [4.26, 1.82, 20.95], [3.02, 2.47, 17.56], [3.03, 1.07, 17.58], [5.49, 2.54, 27.93], [-0.57, 1.84, 27.93], [5.5, 2.54, 24.41], [5.5, 1.15, 24.41], [5.47, 2.52, 20.95], [-0.58, 1.82, 20.95], [5.44, 2.47, 17.67], [5.44, 1.07, 17.68]], "relaxed_positions_A": [[0.0, 2.09, 6.63], [0.01, 0.0, 9.41], [1.82, 1.03, 12.34], [-3.58, 6.27, 15.32], [-1.81, 5.23, 6.63], [-1.81, 3.15, 9.41], [-0.02, 4.21, 12.34], [-1.81, 3.22, 15.33], [3.63, 2.09, 6.63], [3.64, 0.0, 9.41], [5.45, 1.05, 12.32], [-0.05, 6.27, 15.33], [1.82, 5.23, 6.63], [1.82, 3.15, 9.41], [3.65, 4.21, 12.34], [1.82, 3.15, 15.12], [1.82, 0.43, 27.84], [-0.6, 6.03, 27.84], [1.84, 0.44, 24.32], [-1.79, 5.33, 24.32], [1.85, 0.42, 20.98], [-0.57, 6.01, 20.98], [1.81, 0.38, 17.64], [-1.82, 5.27, 17.6], [4.24, 0.43, 27.84], [1.82, 6.03, 27.84], [4.26, 0.44, 24.32], [0.63, 5.33, 24.32], [4.27, 0.42, 20.99], [1.85, 6.01, 20.99], [4.23, 0.37, 17.79], [0.6, 5.27, 17.73], [6.67, 0.43, 27.84], [-3.02, 6.03, 27.84], [6.68, 0.44, 24.32], [3.05, 5.33, 24.32], [6.69, 0.42, 20.99], [-2.99, 6.02, 20.98], [6.66, 0.37, 17.78], [3.02, 5.27, 17.72], [-0.6, 4.63, 27.84], [0.61, 3.93, 27.84], [-0.58, 4.63, 24.32], [-0.58, 3.23, 24.32], [-0.57, 4.61, 20.98], [0.64, 3.92, 20.98], [-0.6, 4.56, 17.65], [-0.61, 3.17, 17.73], [1.82, 4.63, 27.84], [3.03, 3.93, 27.84], [1.84, 4.63, 24.32], [1.84, 3.23, 24.32], [1.85, 4.61, 20.98], [3.06, 3.91, 20.98], [1.81, 4.57, 17.67], [1.81, 3.17, 17.69], [4.24, 4.63, 27.84], [-1.81, 3.93, 27.84], [4.26, 4.63, 24.32], [4.26, 3.23, 24.32], [4.27, 4.62, 20.98], [-1.78, 3.91, 20.98], [4.23, 4.56, 17.64], [4.24, 3.17, 17.72], [0.61, 2.53, 27.84], [1.82, 1.83, 27.84], [0.63, 2.54, 24.32], [0.63, 1.14, 24.32], [0.64, 2.52, 20.98], [1.85, 1.82, 20.98], [0.6, 2.47, 17.67], [0.6, 1.07, 17.72], [3.03, 2.53, 27.84], [4.24, 1.83, 27.84], [3.05, 2.54, 24.32], [3.05, 1.14, 24.32], [3.06, 2.52, 20.98], [4.27, 1.82, 20.99], [3.03, 2.47, 17.67], [3.03, 1.07, 17.72], [5.45, 2.53, 27.84], [-0.6, 1.83, 27.84], [5.47, 2.54, 24.32], [5.47, 1.14, 24.32], [5.48, 2.52, 20.99], [-0.57, 1.82, 20.99], [5.45, 2.47, 17.79], [5.45, 1.07, 17.7]], "largest_force_eV_per_A": 0.132}, "notes_on_the_results": {"warnings": ["C has few states at its Fermi level, which its faces, strain or doping can therefore move, and it's calculated without spin–orbit coupling. On this k-mesh its slab shows a gap of 0.29 eV, within which that level is unsure, and the standard errors allow half of it."]}, "run_times": ["structure search with the learned potential PET-MAD and D3 (88 atoms): 232 s on 16 vCPUs (Intel Xeon).", "r²SCAN+rVV10 relaxation of a slab in our DFT code, 2 runs (72 to 88 atoms): 52 to 482 s each on 16 vCPUs (AMD EPYC, Intel Xeon).", "r²SCAN+rVV10 single point of a slab in our DFT code, 2 runs (72 to 88 atoms): 127 to 346 s each on 16 vCPUs (Intel Xeon).", "r²SCAN+rVV10 relaxation of a slab in our DFT code (16 atoms): 127 s on 16 vCPUs (Intel Xeon).", "r²SCAN+rVV10 single point of a slab in our DFT code (16 atoms): 190 s on 16 vCPUs (Intel Xeon)."]}